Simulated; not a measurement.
{"material": "amorphous Mg₇₀Zn₂₇Ag₃", "nominal_atomic_percent": {"Ag": 3.0, "Mg": 70.0, "Zn": 27.0}, "how_its_cells_were_made": "The learned potential PET-MAD-S 1.6 cooled 6 melts of about 100 atoms (starting temperature 1100 to 1200 K) at 12 to 13 K/ps, with its pressure corrected to DFT's, to 45% of their starting temperature, and then to 300 K in a few ps. VASP, in r²SCAN at one k-point, without spin, then relaxed each glass's atoms and volume at 0 K. So fast a quench leaves more disorder than a real glass has, and the composition may really crystallise or unmix.", "cell": "Number 1 of 6. One cell's values scatter about the glass's.", "atoms_in_the_cell": {"Ag": 2, "Mg": 69, "Zn": 27}, "structure": {"method": "A learned potential's quench, relaxed in r²SCAN by VASP.", "cubic_cell_side_angstrom": 12.518, "positions_angstrom": {"Ag": [[0.33, 12.19, 11.79], [7.55, 10.43, 0.53]], "Mg": [[1.9, 12.19, 5.48], [4.58, 4.23, 2.58], [3.25, 12.33, 11.13], [4.97, 5.92, 10.1], [1.24, 0.58, 8.91], [9.17, 2.27, 2.93], [1.67, 5.39, 9.45], [9.4, 10.63, 2.84], [8.17, 11.05, 10.18], [10.84, 2.63, 5.75], [9.18, 3.66, 0.29], [1.75, 0.2, 1.84], [1.28, 6.74, 0.99], [5.29, 10.01, 10.4], [6.45, 0.31, 12.0], [7.64, 7.38, 5.08], [8.5, 10.13, 5.88], [12.21, 4.29, 0.31], [8.57, 1.98, 10.31], [0.09, 7.43, 10.91], [8.33, 5.7, 7.35], [6.47, 5.69, 0.42], [6.29, 9.84, 3.27], [3.18, 8.09, 11.53], [10.52, 9.79, 11.74], [8.5, 0.54, 7.73], [1.24, 3.21, 7.32], [4.04, 1.97, 6.66], [6.4, 3.49, 8.17], [9.92, 5.32, 4.88], [10.91, 4.51, 10.19], [3.33, 7.92, 8.37], [4.55, 10.95, 0.88], [11.42, 6.02, 2.59], [7.67, 8.16, 11.37], [2.12, 8.94, 5.49], [3.59, 11.14, 7.93], [8.29, 7.82, 1.94], [5.68, 0.66, 9.12], [1.07, 9.75, 0.52], [10.08, 6.56, 12.38], [3.09, 4.55, 12.21], [0.22, 8.0, 7.89], [1.43, 2.18, 11.75], [1.74, 3.35, 2.32], [10.05, 7.32, 9.42], [7.97, 5.23, 10.29], [2.24, 6.21, 3.72], [5.29, 9.11, 6.11], [6.17, 2.2, 4.15], [5.9, 3.18, 11.35], [4.26, 1.58, 1.13], [6.99, 0.02, 2.38], [11.64, 0.35, 3.76], [10.9, 12.37, 9.9], [7.5, 8.44, 8.28], [11.52, 0.05, 6.83], [10.57, 10.0, 8.26], [11.71, 9.93, 5.25], [7.63, 4.85, 3.11], [9.52, 0.15, 0.26], [11.49, 5.26, 7.43], [3.48, 2.86, 9.56], [5.71, 4.77, 5.45], [5.6, 12.1, 5.53], [8.72, 0.33, 4.91], [3.21, 8.84, 2.53], [5.4, 6.98, 3.35], [1.09, 10.15, 10.02]], "Zn": [[3.75, 4.79, 7.56], [6.53, 10.93, 7.85], [3.76, 11.42, 3.5], [0.5, 8.26, 3.18], [5.62, 8.42, 0.73], [10.14, 8.09, 3.99], [0.84, 10.62, 7.43], [0.25, 4.55, 4.9], [5.74, 6.51, 7.52], [11.16, 2.07, 11.37], [3.89, 6.81, 5.75], [3.95, 6.55, 1.16], [2.91, 3.93, 5.01], [11.84, 1.56, 1.22], [10.06, 7.76, 6.62], [11.45, 2.26, 8.67], [9.28, 3.33, 8.0], [0.96, 2.12, 4.74], [12.21, 7.04, 5.26], [1.15, 10.62, 3.34], [1.64, 6.0, 6.61], [6.84, 2.66, 1.42], [11.11, 8.66, 1.61], [8.1, 3.3, 5.69], [11.73, 11.36, 1.57], [3.43, 1.49, 3.91], [11.62, 3.28, 3.04]]}}, "density": {"method": "The volume that VASP's r²SCAN gave after the learned potential's quench.", "known_error": "Against 31 measured amorphous metals it was 3% high on average, and its root-mean-square error in a change was 9%.", "g_per_cm3": 3.1}, "resistivity": {"method": "Calculated by the Kubo–Greenwood formula, in r²SCAN without spin, by our plane-wave PAW DFT code, at 500 eV on a shifted 3×3×3 mesh. The formula's delta function is broadened to a half-width of 0.1 eV at 1/e of its height. The conductivity is averaged over the axes. The structure is VASP's relaxed one, with no thermal motion, so the temperature enters only by the Fermi function. Spin–orbit coupling, localisation beyond the cell, and a real sample's impurities, voids and surfaces are left out.", "known_error": "It narrowly missed our bar on 93 measured amorphous metals with under 40% of Mn, Fe and Co. It was about 10% low on average, and the root-mean-square error of the logarithm was 26% (32% among films), against 53% for one constant. By a split made afterwards, the 71 that are based on transition metals give 21% against 28%, with 83% of clearly different pairs in the right order, where our bar is 85%. All ten that measure over 300 µΩ cm came out at 0.4 to 0.7 of that. Only one of the 93 held nitrogen, and none was a boride or phosphide of an early transition metal.", "cautions": ["Some of these results are doubtful; see the notes after them."], "at_300_k_microohm_cm": 55.7, "at_other_broadenings_microohm_cm": {"0.05 eV": 64.9, "0.2 eV": 54.4, "0.4 eV": 59.2}, "notes_on_the_results": {"cautions": ["Among the 16 checked alloys that were calculated at under 100 µΩ cm, one constant did nearly as well as this method (27% against 24%), and so good a conductor can need a larger cell."]}}, "density_of_states": {"method": "Our sums over the same levels, in r²SCAN without spin, by our plane-wave PAW DFT code, each broadened by exp(−x²/s²) with s = 0.15 eV, and counting both spins.", "known_error": "It wasn't checked against measurements. A measured Sommerfeld coefficient is larger than the bare one, by the electrons' coupling to vibrations and spins.", "at_the_fermi_level_per_ev_and_atom": 0.33}, "run_times": ["r²SCAN ground state and Kubo–Greenwood sums in our DFT code (98 atoms): 190 s on 16 vCPUs (AMD EPYC)."]}